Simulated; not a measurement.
{"formula": "Cs2HgAlBr5", "space_group": "I4mm", "property": "relaxed structure and formation energy", "method": {"name": "r²SCAN+rVV10", "program": "our DFT code"}, "notes": ["A learned potential took the relaxation's first steps, and DFT finished it. No distortion of lower symmetry was looked for, except any that an order of spins or orbitals brings, so the crystal may be unstable against one.", "The values with spin–orbit coupling rest on a further run, with no atom moved. All the others leave it out. In our tests on six compounds, our DFT code and VASP differed by 0.01 eV per atom on average in the coupling's effect on the formation energy.", "The hull is built from a list of measured and predicted phases of these elements, in the same method. Most of those were relaxed by a learned potential and then loosely by DFT, which in a few left the potential's cell as it was.", "A label such as Br1 counts that element's sites, in the structure's order.", "The formation energy is relative to bcc Cs, solid Hg, fcc Al and solid Br₂.", "Our list of phases has no other structure of this formula, so none was compared.", "The gap of a halide in r²SCAN+rVV10 is typically 25 to 35% too narrow, by our tests.", "With spin–orbit coupling a gap in r²SCAN+rVV10 is usually too narrow, so it needn't be nearer the real one than the gap without."], "structure": {"cell": {"a": 7.787, "c": 9.994}, "sites": [["Cs", "4b", 0, 0.5, 0], ["Hg", "2a", 0, 0, 0.0641], ["Al", "2a", 0, 0, 0.7072], ["Br", "2a", 0, 0, 0.4724], ["Br", "8c", 0.22, 0.22, 0.7543]], "relaxed_in": "r²SCAN+rVV10", "before_relaxation": {"source": "a calculated one from the Alexandria database", "space_group": "I4mm", "cell": {"a": 8.146, "c": 10.334}, "sites": [["Cs", "4b", 0, 0.5, 0], ["Hg", "2a", 0, 0, 0.083], ["Al", "2a", 0, 0, 0.709], ["Br", "2a", 0, 0, 0.4803], ["Br", "8c", 0.2117, 0.2117, 0.7579]]}}, "values": {"formation_energy_eV_per_atom": -1.503, "energy_above_hull_meV_per_atom": 44, "cohesive_energy_eV_per_atom": 3.0, "band_gap_eV": 3.62, "gap_is_direct": false, "least_direct_gap_eV": 3.73, "density_g_per_cm3": 4.89, "volume_Å3_per_atom": 33.67, "magnetic_order": "none", "formation_energy_with_spin_orbit_eV_per_atom": -1.491, "band_gap_with_spin_orbit_eV": 3.46, "least_direct_gap_with_spin_orbit_eV": 3.55, "dimensions_of_bonding": 3, "is_polar": true, "nearest_neighbours_Å": {"Al–Br": 2.35, "Hg–Al": 3.57, "Cs–Br": 3.7}, "neighbours": {"Cs": "10 Br (4 at 3.70, 4 at 3.76 and 2 at 3.90 Å) and 2 Hg at 3.95 Å", "Hg": "1 Al at 3.57 Å and 4 Cs at 3.95 Å", "Al": "5 Br (1 at 2.35 and 4 at 2.47 Å) [AlBr₅ square pyramid]", "Br1": "1 Al at 2.35 Å and 4 Cs at 3.90 Å", "Br2": "1 Al at 2.47 Å and 4 Cs (2 at 3.70 and 2 at 3.76 Å)"}, "lowest_mixture_of_other_formulas": [{"formula": "CsAlBr4", "space_group": "P2_12_12_1", "share_of_atoms": 0.667, "formation_energy_eV_per_atom": -1.634, "structure_is_by_analogy": true}, {"formula": "CsBr", "space_group": "Pm-3m", "share_of_atoms": 0.222, "formation_energy_eV_per_atom": -2.06, "structure_is_from": "the Materials Project"}, {"formula": "Hg", "share_of_atoms": 0.111}], "energy_above_that_mixture_meV_per_atom": 44}, "notes_on_the_results": {"notes": ["The CsAlBr₄ in the mixture lies 5 meV per atom below a measured form, which is in space group Pnma (COD 1557179).", "No moments survive from a start with parallel spins.", "The band gap is indirect, from the zone-boundary point k = (0.5, 0.5, 0.5) to the zone-boundary point k = (0, 0, 1). The least direct gap lies at the zone-boundary point k = (0, 0, 1). Here k is in the reciprocal axes of the conventional cell."], "on_the_method": {"known_error": "On compounds with a large volume per atom in our tests, it missed measured formation enthalpies by 0.06 eV per atom and volumes by 1.7% on average. Its competing phases and elements may have used any of our builds. Put on one zero, their energies agreed within 0.13 meV per atom in nine of ten, but about one magnetic run in fifty ended in another state."}}, "run_times": {"relaxation_and_ground_state": ["The learned potential PET-MAD, first guess at the structure, which DFT may not use (9 atoms): 15 s on 4 vCPUs (AMD EPYC).", "Our DFT code, r²SCAN+rVV10 single point, 3 runs (9 atoms): from 8 s (3×3×3 k-mesh) to 30 s (3×3×3 k-mesh, spin-polarised) on 4 vCPUs (Intel Xeon), summing to 57 s.", "Our DFT code, r²SCAN+rVV10 relaxation (9 atoms, 3×3×3 k-mesh, 7 steps): 19 s on 4 vCPUs (Intel Xeon).", "Our DFT code, r²SCAN+rVV10 single point with band energies, 2 runs (9 atoms, 3×3×3 k-mesh): 18 s (bands at 25 k-points) and 24 s (bands at 39 k-points) on 4 vCPUs (Intel Xeon).", "Our DFT code, r²SCAN+rVV10+SOC single point with band energies, 2 runs (9 atoms, 3×3×3 k-mesh): 6 s (bands at 10 k-points) and 8 s (with a search for the band edges over many further k-points) on 16 vCPUs.", "Together these used 13 vCPU-minutes."]}}